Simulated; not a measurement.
{"formula": "BeGeP2", "space_group": "I-42d", "property": "surface energy and band edges", "of": {"face": "(1 0 1)", "terminations": ["half a plane of P, with Be at 0.46 Å beneath it as cut", "half a plane of P, with Ge at 0.70 Å beneath it as cut"]}, "method": {"name": "r²SCAN on a slab", "program": "dft"}, "notes": ["The cut leaves half of one plane on each side, and a face that ends in a whole plane can have very different values.", "The cut breaks 6.6 Be–P (2.17 Å) and 6.6 Ge–P (2.33 Å) bonds per nm², for the two new faces together.", "The slab's two sides differ, so its energy and stress are their means, and any pair of numbers is in the order of the terminations.", "The slab is bare and stoichiometric. A learned potential (PET-OMat) chose its cut.", "The remaining notes are on the crystal's structure and ground state.", "The gap in r²SCAN is typically 20 to 30% too narrow, by our tests."], "caution": "Some of these results are doubtful; see the notes after them.", "values": {"mean_surface_energy_J_per_m2": null, "ionisation_energy_eV": null, "electron_affinity_eV": null}, "structure": {"cell": {"a": 5.185, "c": 10.399}, "sites": [["Be", "4a", 0, 0, 0], ["Ge", "4b", 0, 0, 0.5], ["P", "8d", 0.2245, 0.25, 0.125]], "relaxed_in": "r²SCAN", "starting_structure": "a calculated one from the Materials Project", "slab": {"atoms": 80, "thickness_A": 23.2, "surface_cell": {"a": 5.18, "b": 11.62, "gamma": 90.0}}}, "ground_state": {"method": "r²SCAN", "program": "dft", "energy_above_hull_meV_per_atom": 0, "magnetic_order": "none"}, "notes_on_the_results": {"notes": ["As cut, the slab has an electric field inside, from a polar cut or from charge that passes between its sides, and it wasn't relaxed. Another termination of this face needn't have one. Such a field tilts a slab's levels, and makes its energy depend on its thickness. So its figures are unreliable, and none is given as a value."], "on_the_method": {"known_error": "None applies, since it gives no value."}}, "run_times": {"this_property": ["The learned potential PET-OMat, first guess at the structure, which DFT may not use (8 atoms): 8 s on 4 vCPUs (AMD EPYC).", "The learned potential PET-OMat, screening and relaxations of candidate slabs, 3 runs (at most 128 atoms): from 69 s (1 face) to 3.4 min (13 faces) on 16 vCPUs, summing to 5.8 min.", "r²SCAN relaxation in a fixed cell, 11 runs (cell with vacuum): from 15 s (24 atoms, 9 k-points, 5 steps) to 1.9 min (40 atoms, 42 k-points, 7 steps) on 16 vCPUs (AMD EPYC), summing to 8.1 min.", "r²SCAN single point, 12 runs: from 8 s (8 atoms, 112 k-points) to 88 s (8 atoms, 1,386 k-points) on 4 vCPUs (AMD EPYC), summing to 5.2 min.", "r²SCAN single point, 24 runs: from 8 s (24 atoms, 16 k-points, cell with vacuum) to 3.5 min (80 atoms, 54 k-points, cell with vacuum) on 16 vCPUs (AMD EPYC), summing to 23 min.", "r²SCAN single point with band energies, 4 runs (cell with vacuum): from 52 s (40 atoms, 25 k-points, bands at 20 k-points) to 1.9 min (80 atoms, 15 k-points, bands at 17 k-points) on 16 vCPUs (AMD EPYC), summing to 5.8 min.", "r²SCAN single point with band energies, 2 runs (8 atoms, bands at 1 k-point): 6 s (75 k-points) and 7 s (147 k-points) on 4 vCPUs (AMD EPYC).", "HSE06 single point with band energies (8 atoms, 147 k-points, bands at 1 k-point): 17 s on 16 vCPUs (AMD EPYC).", "HSE06 single point, 5 runs (cell with vacuum): from 2.4 min (24 atoms, 9 k-points) to 40 min (48 atoms, 8 k-points) on 16 vCPUs (AMD EPYC), summing to 79 min.", "Together these used 33 vCPU-hours.", "These runs were for 7 cuts of its faces together."]}}